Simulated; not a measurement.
{"formula": "V4NiGa", "space_group": "Cmmm", "property": "electric field gradients and quadrupole couplings", "method": {"name": "r²SCAN", "program": "our DFT code", "known_error": "In our tests on 74 crystals, 83 quadrupole couplings of various elements lay typically 10% from the measured ones, and within 25% four times in five, though small ones can be far off."}, "notes": ["The gradients are for atoms at rest. Vzz is the tensor's principal value of largest size. A coupling is the size of eQVzz/h, for the isotope's tabulated quadrupole moment Q (Stone, IAEA, INDC(NDS)-0833, 2021). A site's number counts its element's sites in the structure's order.", "The gradient at Ni is less sure than the known error says. In our repeats of gradients over 0.3 × 10²¹ V/m² that passed our other checks, our DFT code's and VASP's sizes differed by over a quarter at 17 of 48 sites of Ni and 12 of 44 of Ir, against 4% of all others."], "caution": "Some of these results are doubtful; see the notes after them.", "structure": {"cell": {"a": 3.917, "b": 12.491, "c": 3.137}, "sites": [["V", "4i", 0, 0.3293, 0], ["V", "4j", 0, 0.1636, 0.5], ["Ni", "2a", 0, 0, 0], ["Ga", "2c", 0.5, 0, 0.5]], "relaxed_in": "r²SCAN", "starting_structure": "a guess, made by putting other elements into another crystal's structure, and relaxing or resizing it with learned potentials"}, "values": {"sites": {"V1": {"Vzz_1e21_V_per_m2": -1.17, "asymmetry": 0.86, "isotope": "51V", "quadrupole_coupling_size_MHz": 1.48, "highest_NQR_line_MHz": 0.291}, "V2": {"Vzz_1e21_V_per_m2": -2.2, "asymmetry": 0.15, "isotope": "51V", "quadrupole_coupling_size_MHz": 2.77, "highest_NQR_line_MHz": 0.592}, "Ni": {"Vzz_1e21_V_per_m2": 3.4, "asymmetry": 0.44, "isotope": "61Ni", "quadrupole_coupling_size_MHz": 13.3, "highest_NQR_line_MHz": 6.87}, "Ga": {"Vzz_1e21_V_per_m2": -5.96, "asymmetry": 0.81, "Vzz_axis": "along b", "isotope": "69Ga", "quadrupole_coupling_size_MHz": 24.6, "highest_NQR_line_MHz": 13.6}}}, "ground_state": {"method": "r²SCAN", "program": "our DFT code", "energy_above_hull_meV_per_atom": 10, "magnetic_order": "none"}, "notes_on_the_results": {"notes": ["By Löwdin's projections, Ga's p orbital along the axis of Vzz holds 1.06 electrons, and the two across it 0.90 each on average. These counts move charge from anions to cations, so they compare only between sites with like neighbours, and to about 0.03 electron. In our tests an imbalance of under 0.2 electron followed the gradient poorly.", "At V1, V2 and Ni, a coarser mesh of k-points may change the gradient by up to a quarter, or by 0.04 × 10²¹ V/m² where it is small.", "Where the asymmetry is near 1, Vzz's sign and axis say little."]}, "run_times": {"this_property": ["Our DFT code, r²SCAN single point with electric field gradients (6 atoms, 4,998 k-points): 22 s on 16 vCPUs (AMD EPYC).", "Our DFT code, r²SCAN single point with electric field gradients (6 atoms, 2,496 k-points): 41 s on 4 vCPUs (AMD EPYC).", "Our DFT code, r²SCAN single point (6 atoms, 1,188 k-points): 31 s on 4 vCPUs (AMD EPYC).", "Together these used 11 vCPU-minutes."]}}